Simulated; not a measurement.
{"formula": "CsNaFe9(PO4)6F2", "space_group": "P-1", "property": "refractive index and optical absorption", "method": {"name": "r²SCAN+U by independent particles, moved to HSE06's gap, without excitons, local fields, phonons or spin–orbit coupling", "program": "dft", "known_error": "We have no test on magnets, and in our tests on 54 other crystals with direct gaps over 1.2 eV, it missed the refractive index measured below the gap by 3% on average."}, "notes": ["In a magnet one shift for all transitions is crude, and those within an ion's own shell, which colour many such crystals, are missing.", "The onsets share the error of HSE06's gap. In our tests on 44 magnetic insulators of 3d metals, HSE06 missed the measured gap, mostly an edge of absorption, by 0.7 eV on average, and was usually too wide.", "The remaining notes are on the crystal's structure and ground state.", "In our tests on oxides, the gap in r²SCAN with a U missed measured ones by 0.5 eV on average, and was about as often too wide as too narrow.", "r²SCAN+U can choose the wrong magnetic order, or give one to a crystal that really has none.", "With a U, an order of the d orbitals can distort a crystal far more than it really does."], "structure": {"cell": {"a": 8.051, "b": 8.2, "c": 8.75, "alpha": 72.4, "beta": 72.51, "gamma": 81.3}, "sites": [["Cs", "1a", 0, 0, 0], ["Na", "1h", 0.5, 0.5, 0.5], ["Fe", "1b", 0, 0, 0.5], ["Fe", "2i", 0.0988, 0.4812, 0.8144], ["Fe", "2i", 0.2321, 0.2348, 0.519], ["Fe", "2i", 0.3492, 0.6445, 0.0007], ["Fe", "2i", 0.4812, 0.0956, 0.8156], ["P", "2i", 0.1766, 0.6561, 0.3319], ["P", "2i", 0.249, 0.2473, 0.1297], ["P", "2i", 0.344, 0.8214, 0.6709], ["O", "2i", 0.0444, 0.7943, 0.3885], ["O", "2i", 0.0936, 0.3377, 0.0597], ["O", "2i", 0.1171, 0.612, 0.1948], ["O", "2i", 0.1825, 0.1823, 0.319], ["O", "2i", 0.1967, 0.5029, 0.4777], ["O", "2i", 0.2006, 0.9414, 0.6086], ["O", "2i", 0.2838, 0.6385, 0.7737], ["O", "2i", 0.3354, 0.0935, 0.06], ["O", "2i", 0.3599, 0.7212, 0.2328], ["O", "2i", 0.3841, 0.8888, 0.8035], ["O", "2i", 0.3872, 0.3795, 0.0805], ["O", "2i", 0.4974, 0.1987, 0.4727], ["F", "2i", 0.2694, 0.2719, 0.7397]], "relaxed_in": "r²SCAN+U (U = 2.5 eV on Fe)", "starting_structure": "a calculated one from the Open Quantum Materials Database"}, "values": {"refractive_index_at_long_wavelengths": 1.71, "electronic_permittivity": 2.93, "refractive_index_at_589_nm": 1.73, "refractive_index_at_589_nm_by_polarisation": {"at 32° from b": 1.73, "at 17° from c": 1.73, "at 38° from a": 1.74}, "birefringence_at_long_wavelengths": 0.013, "birefringence_at_589_nm": 0.014, "abbe_number": 49, "onset_of_direct_absorption_at_1_per_μm_eV": 4.24, "onset_above_band_gap_eV": 0.79, "onset_of_direct_absorption_at_10_per_μm_eV": 6.03, "direct_absorption_at_589_nm_per_μm": 0, "efficiency_of_an_ideal_solar_cell_0.5_μm_thick_by_direct_absorption_percent": 0.2}, "ground_state": {"method": "r²SCAN+U", "program": "dft", "energy_above_hull_meV_per_atom": 2, "magnetic_order": "antiferromagnetic"}, "notes_on_the_results": {"notes": ["Every transition is moved up by 0.66 eV, which makes the least direct gap 3.46 eV, as in HSE06. That is also its band gap.", "The transition across r²SCAN+U's least direct gap is forbidden or nearly so: its Kane energy 2|p|²/m is under 0.01 eV. No transition at that point up to 3.0 eV higher has a mean Kane energy of 1 eV.", "Direct absorption that is under 1 per μm, but can still matter in a thick piece, begins at the least direct gap of 3.46 eV.", "Some polarisation reaches 1 per μm at 3.77 eV, and at 4.30 eV all of them do, a spread of 0.53 eV. The first polarisation lies at 25° from b and the last at 29° from a, 65° apart. In between, the strongest absorption falls back to 0.47 per μm, at 4.00 eV.", "The remaining notes are on the crystal's structure and ground state.", "The crystal's relaxation began in space group C2/m with 43 atoms in the primitive cell, and didn't keep that symmetry."]}, "run_times": {"this_property": ["HSE06 single point with band energies (86 atoms, 4 k-points, bands at 3 k-points, spin-polarised): 1.9 min on 32 vCPUs (AMD EPYC).", "r²SCAN+U single point with independent-particle optics (86 atoms, 48 k-points, 674 bands, k·p interpolation between the k-points, spin-polarised): 13 min on 16 vCPUs (AMD EPYC).", "r²SCAN+U single point with independent-particle optics (86 atoms, 48 k-points, 1 k-point for the optics, 217 empty bands, spin-polarised): 19 min on 32 vCPUs (AMD EPYC).", "Together these used 15 vCPU-hours."]}}